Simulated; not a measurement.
{"formula": "ZrFeCo", "space_group": "Imma", "property": "plasma frequency and Fermi velocity", "method": {"name": "r²SCAN", "program": "The DFT code and BoltzTraP2 26.3.1", "known_error": "In our tests on 28 metals, its plasma frequencies missed the measured ones by 13% in the median and were mostly too high, most of all in the magnets Fe and FeSn, at 1.7 and 2.6 times the measured."}, "notes": ["BoltzTraP2 interpolated the bands from 369 irreducible k-points. The sums over the Fermi surface are at 300 K, without spin–orbit coupling. The plasma frequency is Drude's, unscreened. All electrons are taken to have one mean free path λ, which isn't calculated. Correlations that make electrons heavier are left out.", "These are the figures of the magnetic order that is given, and can change much with that order.", "The remaining notes are on the crystal's structure and ground state.", "r²SCAN puts the magnetic metals Cr, Fe and Co too low in energy beside many of their compounds, so one that has been made can seem unstable, most of all where that element is among its competing phases.", "r²SCAN can give a metal moments that are too large, or that the real one lacks, and can choose the wrong order."], "values": {"plasma_frequency_eV": 3.49, "rms_fermi_velocity_1e5_m_per_s": 3.06, "resistivity_times_mean_free_path_1e-16_ohm_m2": 13.3, "lowest_plasma_frequency_eV": 3.38, "highest_plasma_frequency_eV": 3.64, "resistivity_times_mean_free_path_along_best_axis_1e-16_ohm_m2": 12.7, "resistivity_times_mean_free_path_along_worst_axis_1e-16_ohm_m2": 14.5, "spin_polarisation_of_current_percent": 27}, "structure": {"cell": {"a": 4.907, "b": 5.125, "c": 6.894}, "sites": [["Zr", "4e", 0, 0.25, 0.6227], ["Fe", "4c", 0.25, 0.25, 0.25], ["Co", "4a", 0, 0, 0]], "relaxed_in": "r²SCAN", "starting_structure": "a calculated one from the Materials Project"}, "ground_state": {"method": "r²SCAN", "program": "dft", "energy_above_hull_meV_per_atom": 47, "magnetic_order": "ferrimagnetic"}, "notes_on_the_results": {"notes": ["The plasma frequency is 3.64 eV along c, 3.45 along b and 3.38 along a, with a root mean square of 3.49.", "The resistivity times λ is 12.7 × 10⁻¹⁶ Ω m² along c, 12.9 along b and 14.5 along a, with a harmonic mean of 13.3.", "The mean plasma frequency is 2.78 eV for the majority spin and 2.11 eV for the minority spin, which add in squares. In these sums the two spins have 0.30 and 0.42 states per eV and atom, with root-mean-square velocities of 3.77 and 2.42 × 10⁵ m/s. With one relaxation time, the current's spin polarisation is 27%, in favour of the majority spin."]}, "run_times": {"this_property": ["r²SCAN single point with band energies, 3 runs (6 atoms, 10×10×10 k-mesh, spin-polarised): from 15 s (bands at 171 k-points) to 22 s (bands at 369 k-points) on 16 vCPUs (AMD EPYC), summing to 55 s.", "BoltzTraP2, band interpolation and Boltzmann transport, 2 runs (6 atoms, 11 bands): 6 s (171 irreducible k-points) and 6 s (369 irreducible k-points) on 4 vCPUs (AMD EPYC).", "Together these used 15 vCPU-minutes."]}}